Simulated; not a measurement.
{"formula": "PbP7", "space_group": "P2_1/c", "property": "band gap under pressure", "method": {"name": "r²SCAN, from cells of slightly less and more volume with the shape and atoms relaxed, at 0 K", "program": "dft", "known_error": "In our tests of r²SCAN on nine mostly stiff crystals without moments, the gap's dE/d ln V was on average 1.0 eV from the measured one and its dE/dP 7 meV per GPa, though a soft crystal's error per GPa can be many times that."}, "notes": ["The slopes leave out spin–orbit coupling, which can change them.", "The remaining notes are on the crystal's structure and ground state.", "With spin–orbit coupling a gap in r²SCAN is usually too narrow, so it needn't be nearer the real one than the gap without."], "caution": "The crystal's structure or ground state is in some doubt; see the notes after the results.", "structure": {"cell": {"a": 9.772, "b": 6.874, "c": 12.757, "beta": 122.73}, "sites": [["Pb", "4e", 0.1979, 0.0182, 0.4368], ["P", "4e", 0.0397, 0.098, 0.8213], ["P", "4e", 0.0507, 0.0857, 0.0868], ["P", "4e", 0.2648, 0.571, 0.4032], ["P", "4e", 0.2954, 0.5499, 0.6882], ["P", "4e", 0.3616, 0.0694, 0.8002], ["P", "4e", 0.4004, 0.0845, 0.0878], ["P", "4e", 0.4134, 0.1215, 0.361]], "relaxed_in": "r²SCAN", "starting_structure": "a calculated one from the Materials Project"}, "values": {"gap_slope_with_pressure_meV_per_GPa": -58.2, "gap_slope_with_log_volume_eV": 1.78, "least_direct_gap_slope_with_log_volume_eV": 2.27, "hydrostatic_bulk_modulus_GPa": 30.5}, "ground_state": {"method": "r²SCAN", "program": "dft", "energy_above_hull_meV_per_atom": 0, "band_gap_eV": 1.0, "band_gap_with_spin_orbit_eV": 0.89, "magnetic_order": "none"}, "notes_on_the_results": {"notes": ["With 2% less and more volume (steps of 0.02 in ln V), and the shape and atoms relaxed, the pressure changes by +0.64 and −0.58 GPa, which is a bulk modulus of 30.5 GPa. Each 1% of volume changes a by 0.15%, b by 0.43% and c by 0.42%, and the angles too.", "The r²SCAN gap changes by −35 meV when squeezed and by +36 meV when stretched, so dE/d ln V is 1.78 eV and dE/dP is −58.2 meV per GPa.", "The least direct gap changes by −46 meV when squeezed and by +44 meV when stretched, so its dE/d ln V is 2.27 eV and its dE/dP is −74.2 meV per GPa.", "The remaining notes are on the crystal's structure and ground state.", "Another structure of this formula, one built by analogy in space group P1, is large and not calculated here, and lies about 8 meV per atom below the crystal by learned potentials' estimate. That is too little for an estimate to count, so the energy above the hull may be too low. The estimate rests on a structure that a learned potential relaxed, and DFT didn't.", "Spin–orbit coupling narrows the gap in r²SCAN little, if at all. In our tests on such compounds of Pb, Bi or Po, that gap was typically 20 to 30% narrower than HSE06's, which may itself be too wide."]}, "run_times": {"this_property": ["r²SCAN relaxation in a fixed cell, 9 runs (32 atoms, 60 k-points): from 24 s (3 steps) to 41 s (6 steps) on 16 vCPUs (AMD EPYC), summing to 4.7 min.", "r²SCAN single point with band energies, 3 runs (32 atoms, bands at 27 k-points): from 13 s (18 k-points) to 17 s (36 k-points) on 16 vCPUs (AMD EPYC), summing to 44 s.", "Together these used 87 vCPU-minutes."]}}